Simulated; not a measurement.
{"formula": "Li6Gd(BO3)3", "space_group": "P2_1/c", "property": "Mössbauer parameters", "of": {"nucleus": "155Gd"}, "method": {"name": "r²SCAN", "program": "dft", "known_error": "In our tests its isomer shifts missed 17 measured ones by 0.02 mm/s on average, of a range of 0.7."}, "notes": ["The parameters are for atoms at rest. Velocities are for the γ ray of 86.5 keV. The coupling is eQVzz, for the ground level's tabulated quadrupole moment Q of +1270 mb (Stone, IAEA, INDC(NDS)-0833, 2021).", "The isomer shift is against a source in SmPd₃, from the density at the nucleus by a straight line that is fitted to the measured shifts of 17 sites. Thirteen of those sites are in closely related silicides, and none is in an oxide. In our tests on three metals, Vzz was 0.4 to 1.6 times the measured one.", "Spin–orbit coupling is left out, which can move the gradients at and beside Gd. In our tests it moved some heavy elements' by next to nothing, and Bi's in Bi₂Se₃ by over half.", "The gradients are those of the magnetic state, whose order, uneven filling of the orbitals or slight distortion can give a site a gradient or an asymmetry that the structure's symmetry forbids.", "The remaining notes are on the crystal's structure and ground state.", "The gap in r²SCAN is typically 20 to 30% too narrow, by our tests.", "r²SCAN can choose the wrong magnetic order, or give one to a crystal that really has none."], "caution": "The crystal's structure or ground state is in some doubt; see the notes after the results.", "structure": {"cell": {"a": 7.207, "b": 16.4, "c": 6.672, "beta": 105.39}, "sites": [["Li", "4e", 0.0588, 0.2042, 0.0479], ["Li", "4e", 0.0463, 0.5298, 0.1704], ["Li", "4e", 0.1933, 0.0346, 0.0556], ["Li", "4e", 0.2141, 0.7056, 0.8664], ["Li", "4e", 0.362, 0.5518, 0.9193], ["Li", "4e", 0.4288, 0.5031, 0.3243], ["Gd", "4e", 0.4194, 0.1898, 0.8477], ["B", "4e", 0.058, 0.1142, 0.6882], ["B", "4e", 0.2121, 0.6199, 0.4981], ["B", "4e", 0.4158, 0.1344, 0.3382], ["O", "4e", 0.0351, 0.5874, 0.4126], ["O", "4e", 0.0738, 0.1971, 0.726], ["O", "4e", 0.1072, 0.5772, 0.9245], ["O", "4e", 0.221, 0.0676, 0.7707], ["O", "4e", 0.2368, 0.7015, 0.5544], ["O", "4e", 0.3472, 0.1839, 0.1667], ["O", "4e", 0.3777, 0.5729, 0.538], ["O", "4e", 0.4135, 0.0521, 0.3236], ["O", "4e", 0.5035, 0.6728, 0.9733]], "relaxed_in": "r²SCAN", "starting_structure": "a measured one from the Crystallography Open Database"}, "values": {"sites": {"Gd": {"isomer_shift_mm_per_s": 0.56, "quadrupole_coupling_mm_per_s": 4.02, "Vzz_1e21_V_per_m2": 9.14, "asymmetry": 0.31, "Vzz_axis": "at 55° to its shortest bond (to O)"}}}, "ground_state": {"method": "r²SCAN", "program": "dft", "energy_above_hull_meV_per_atom": 6, "magnetic_order": "antiferromagnetic", "kind_of_order_is_decided_in_this_method": false}, "notes_on_the_results": {"notes": ["No hyperfine field is given, since in our tests at Eu and Gd its contact part was 3 to 8 times the whole measured field.", "The remaining notes are on the crystal's structure and ground state.", "The magnetic order is undecided, since the lowest states are too close to rank with confidence.", "The gap depends on the order: in r²SCAN and on the same k-points, another state, with a net moment of 3.5 μB per formula unit, has a gap that is 0.06 eV narrower."]}, "run_times": {"this_property": ["r²SCAN single point with electric field gradients (76 atoms, 60 k-points, spin-polarised): 5.0 min on 16 vCPUs (AMD EPYC)."]}}